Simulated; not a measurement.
{"material": "amorphous SiO₂/largely crystalline HfO₂ with an oxide layer of 50% Ba and 50% P", "family": "dipole layers between amorphous silica and largely crystalline hafnia", "design": {"dopant": "P", "codopant": "Ba", "share": 50}, "added_cations_1e14_per_cm2": {"Ba": 3.63, "P": 3.63}, "method": "Learned potentials made this structure. NEP89 quenched the two films, and PET-MAD relaxed them, and then, with every mass set to 25 u, melted the middle of the stack at 5000 K, held it at 3200 K for 4.5 ps, cooled it to 1400 K in 9 ps and then to 100 K, and relaxed it. r²SCAN at 500 eV (PAW, Γ point, dipole correction) then relaxed it for up to 12 steps, towards 0.12 eV/Å. Atoms tagged 0 stayed where the potentials put them, and those tagged 2 moved as one body. The undoped stacks' and crystalline oxides' values were calculated beforehand in the DFT code, with the same PAW files. A threshold shift is the vacuum step of a blank, which is the same stack with a layer of HfO₂, less this stack's. In trials with P alone, no chain of bonds joined the silica to the hafnia in 3 of 16 cells. The shift of such a cell is that of two separate faces with the oxide between them, and not of a bonded gate stack.", "check_against_measurements": "This method missed its check: for six elements, differences between mean shifts were 0.32 V off, where 0.25 was allowed and predicting no change gives 0.44. That supports a large change's direction, and not its size. The other quantities are unchecked. No measured shift was compared for Ba. No measured shift was compared for P.", "limits": "There is no silicon channel, gate metal or fixed charge, and the layer was put at the interface by hand. The potentials have no explicit long-range electrostatics. PET-MAD's energies favour large dipoles more than r²SCAN's do, so it probably exaggerates differences between layers. The slab's free faces can set its gap. The melt's height is fixed by an assumed volume for each oxide, which the added thickness mostly repeats.", "note": "This is one small glass. Its step scatters from glass to glass by 0.6 to 1.2 V, depending on the layer, so only the mean of many is a prediction. A state's shares are as the DFT code divides it among the atoms, and another division would give other shares.", "zero_of_the_shifts": "The blank only adds HfO₂ to HfO₂, which should shift nothing, yet its vacuum step lies 0.26 ± 0.05 V from that of the stack with no layer, for an unknown cause. So the zero of these shifts is unsure by about that much, and those from the blank were mostly more negative than the measured ones.", "threshold_shift_of_all_cells_V": {"mean": -0.84, "standard_error": 0.082, "cells": 128, "mean_from_the_stack_with_no_layer": -0.575}, "r2SCAN": {"vacuum_step_hafnia_less_silica_eV": 0.326, "slab_gap_eV": 3.667, "highest_filled_state_shares": {"O": 0.96, "Si": 0.0, "Hf": 0.04, "Ba": 0.0, "P": 0.0}, "lowest_empty_state_shares": {"O": 0.64, "Si": 0.35, "Hf": 0.0, "Ba": 0.01, "P": 0.0}, "threshold_shift_V": -1.934, "largest_force_left_eV_per_angstrom": 1.213, "dopants": {"Ba": {"effective_coordination_number": 5.25, "oxygen_bond_angstrom": 2.719, "share_of_its_oxygens_on_Si": 0.32, "share_of_its_oxygens_on_Hf": 0.53}, "P": {"effective_coordination_number": 3.91, "oxygen_bond_angstrom": 1.535, "share_of_its_oxygens_on_Si": 0.2, "share_of_its_oxygens_on_Hf": 0.53}}, "Si_O_Si_bridges": 44, "oxygens_on_one_Si": 7, "O_O_bonds": 0}, "structure_from_the_learned_potentials": {"cell_angstrom": [10.5, 10.5, 30.0], "elements": "O O O Si O Si O Si O O O Si Si O Si O Si O O Si O O O Si Si O O O Si Si O Si O Si O Si O Si O Si O O Si O Si O O O O Si O O O O O O O O O O Si O Si O Si O O O O O Si O Hf Hf O Hf O O O O O O Hf O Hf Hf O Hf O Hf O O O O O Hf Hf Hf O O Hf O Hf O O O O Hf Hf O O O Hf O O O Hf O O Hf O O O Hf O O O O O O Hf O Hf O O O Hf O O Hf O O Hf O Ba Ba Ba O O O O O O P O P O O O P O O O Ba P O", "tags": "1110100110100011111010010000001110010101011001001011010100111100100011102221121221221211112211121112121211212121221211222122212121112122121212211111111111111111111111", "positions_angstrom": [[2.52, 5.993, 10.054], [5.038, 3.442, 10.043], [4.597, 0.37, 9.913], [3.048, 6.274, 8.552], [5.832, 5.859, 9.962], [3.704, 4.766, 6.087], [3.866, 1.414, 7.597], [4.828, 0.771, 11.483], [6.754, 6.644, 15.096], [5.513, 8.206, 5.472], [6.333, 8.149, 13.031], [8.765, 9.824, 6.405], [5.03, 0.634, 8.414], [2.208, 0.648, 5.648], [9.639, 9.84, 13.544], [6.228, 1.442, 11.916], [5.639, 7.236, 9.141], [8.433, 2.636, 12.392], [8.567, 1.462, 9.914], [8.962, 6.721, 6.596], [4.191, 7.199, 11.828], [8.94, 5.704, 7.876], [10.147, 10.12, 5.56], [3.002, 6.088, 11.646], [7.987, 1.631, 8.392], [7.657, 6.452, 5.626], [0.04, 3.918, 9.033], [5.44, 9.821, 7.523], [5.764, 9.775, 5.916], [8.961, 4.293, 8.672], [0.467, 9.066, 13.219], [7.102, 8.106, 14.452], [0.804, 1.488, 8.828], [3.611, 1.467, 5.997], [2.461, 5.691, 5.484], [5.296, 8.362, 11.81], [8.666, 0.412, 7.595], [6.844, 2.731, 12.808], [1.766, 6.825, 7.731], [0.446, 10.457, 8.937], [6.324, 6.992, 7.67], [7.868, 4.326, 9.884], [3.674, 3.299, 10.968], [6.371, 1.542, 8.464], [6.106, 6.777, 6.064], [0.16, 2.211, 11.215], [8.414, 3.063, 7.742], [5.112, 5.533, 5.661], [10.474, 9.577, 10.08], [1.471, 6.856, 6.122], [6.042, 8.334, 10.312], [9.077, 0.144, 12.234], [4.819, 0.511, 5.32], [3.558, 4.58, 11.942], [8.879, 8.308, 7.001], [6.423, 4.151, 12.049], [3.632, 4.993, 7.708], [3.628, 3.132, 5.674], [1.763, 6.53, 12.504], [6.195, 0.502, 17.147], [9.159, 1.568, 11.45], [4.626, 9.809, 12.157], [1.202, 9.896, 6.067], [1.726, 8.403, 5.587], [6.311, 4.414, 10.469], [1.096, 9.805, 7.671], [4.09, 7.516, 8.75], [7.354, 10.024, 5.588], [6.56, 2.707, 14.335], [2.36, 3.208, 10.021], [0.843, 2.757, 9.854], [10.402, 6.494, 5.854], [4.144, 9.406, 24.246], [9.401, 9.401, 24.258], [5.291, 0.653, 24.68], [3.193, 9.33, 20.548], [1.726, 4.202, 21.07], [0.365, 2.401, 22.861], [9.52, 7.728, 20.819], [5.617, 5.905, 22.861], [5.287, 4.156, 24.675], [9.544, 0.982, 20.059], [4.14, 5.902, 24.245], [8.147, 2.401, 22.675], [4.535, 0.762, 18.411], [1.482, 0.653, 23.143], [6.999, 5.887, 19.119], [0.474, 7.611, 19.27], [4.319, 2.81, 18.678], [8.369, 5.936, 20.557], [0.368, 9.402, 22.862], [8.142, 5.904, 22.674], [1.708, 0.561, 20.917], [6.916, 4.172, 21.068], [1.815, 5.857, 19.122], [1.477, 7.652, 23.139], [5.74, 4.224, 19.363], [3.013, 2.493, 20.53], [10.382, 1.311, 17.101], [2.851, 0.658, 24.618], [0.859, 0.467, 18.969], [0.044, 7.647, 24.673], [3.159, 5.898, 20.594], [5.287, 7.653, 24.676], [5.864, 4.84, 16.726], [7.136, 0.554, 21.005], [8.105, 0.653, 24.636], [5.659, 7.534, 19.209], [4.142, 2.402, 24.248], [1.899, 9.16, 19.029], [2.89, 5.899, 22.656], [7.018, 7.852, 20.825], [1.478, 4.151, 23.14], [2.896, 9.414, 22.658], [4.473, 5.841, 19.009], [5.622, 9.406, 22.866], [8.139, 2.321, 20.523], [1.272, 5.462, 15.326], [2.848, 4.154, 24.614], [9.399, 2.398, 24.257], [0.362, 5.9, 22.857], [9.742, 5.949, 19.125], [8.102, 7.653, 24.631], [6.732, 4.153, 23.157], [0.044, 4.15, 24.675], [4.151, 0.79, 20.416], [2.895, 2.4, 22.657], [1.746, 7.622, 21.021], [2.848, 7.655, 24.608], [9.716, 0.536, 14.723], [8.454, 9.464, 20.448], [9.41, 3.972, 20.586], [9.396, 5.899, 24.256], [4.63, 9.299, 18.976], [8.101, 4.152, 24.631], [8.151, 9.41, 22.675], [0.489, 4.319, 19.389], [0.048, 0.65, 24.678], [4.306, 7.608, 20.809], [6.737, 0.654, 23.16], [4.255, 4.104, 20.845], [5.621, 2.403, 22.867], [6.732, 7.654, 23.158], [7.151, 2.798, 18.849], [8.024, 3.32, 16.287], [3.07, 4.006, 16.56], [2.111, 7.852, 14.932], [0.504, 6.957, 17.135], [5.496, 7.338, 17.131], [6.651, 9.136, 15.667], [0.481, 9.506, 16.26], [7.23, 8.992, 18.292], [0.411, 4.33, 17.316], [10.032, 0.134, 16.22], [2.756, 0.739, 17.764], [0.175, 5.624, 16.399], [4.246, 6.146, 15.329], [1.456, 2.522, 19.167], [8.58, 8.644, 14.041], [7.11, 9.804, 17.002], [3.706, 1.903, 11.812], [9.916, 9.36, 18.966], [8.543, 10.296, 16.702], [10.313, 7.422, 11.397], [5.551, 6.213, 16.108], [9.268, 5.543, 15.873]]}, "structure_after_r2SCAN": {"cell_angstrom": [10.5, 10.5, 30.0], "elements": "O O O Si O Si O Si O O O Si Si O Si O Si O O Si O O O Si Si O O O Si Si O Si O Si O Si O Si O Si O O Si O Si O O O O Si O O O O O O O O O O Si O Si O Si O O O O O Si O Hf Hf O Hf O O O O O O Hf O Hf Hf O Hf O Hf O O O O O Hf Hf Hf O O Hf O Hf O O O O Hf Hf O O O Hf O O O Hf O O Hf O O O Hf O O O O O O Hf O Hf O O O Hf O O Hf O O Hf O Ba Ba Ba O O O O O O P O P O O O P O O O Ba P O", "tags": "1110100110100011111010010000001110010101011001001011010100111100100011102221121221221211112211121112121211212121221211222122212121112122121212211111111111111111111111", "positions_angstrom": [[2.628, 5.93, 10.053], [5.023, 3.504, 10.043], [4.558, 0.417, 9.908], [3.048, 6.274, 8.552], [5.895, 5.913, 9.946], [3.704, 4.766, 6.087], [3.866, 1.414, 7.597], [4.792, 0.812, 11.481], [6.771, 7.123, 15.09], [5.513, 8.206, 5.472], [6.507, 8.318, 12.829], [8.765, 9.824, 6.405], [5.03, 0.634, 8.414], [2.208, 0.648, 5.648], [9.748, 10.163, 13.476], [6.189, 1.483, 11.924], [5.641, 7.273, 9.127], [8.383, 2.687, 12.37], [8.574, 1.539, 9.9], [8.962, 6.721, 6.596], [4.306, 7.206, 11.733], [8.94, 5.704, 7.876], [10.147, 10.12, 5.56], [3.058, 6.156, 11.643], [7.987, 1.631, 8.392], [7.657, 6.452, 5.626], [0.04, 3.918, 9.033], [5.44, 9.821, 7.523], [5.764, 9.775, 5.916], [8.961, 4.293, 8.672], [0.649, 9.466, 13.448], [7.178, 8.492, 14.286], [0.867, 1.337, 9.079], [3.611, 1.467, 5.997], [2.461, 5.691, 5.484], [5.324, 8.428, 11.73], [8.666, 0.412, 7.595], [6.804, 2.791, 12.78], [1.766, 6.825, 7.731], [0.732, 10.254, 9.133], [6.324, 6.992, 7.67], [7.863, 4.319, 9.873], [3.665, 3.365, 10.974], [6.371, 1.542, 8.464], [6.106, 6.777, 6.064], [0.129, 2.433, 11.266], [8.414, 3.063, 7.742], [5.112, 5.533, 5.661], [10.921, 9.246, 10.226], [1.471, 6.856, 6.122], [6.038, 8.435, 10.219], [9.237, 0.212, 12.026], [4.819, 0.511, 5.32], [3.544, 4.612, 11.996], [8.879, 8.308, 7.001], [6.419, 4.218, 12.026], [3.632, 4.993, 7.708], [3.628, 3.132, 5.674], [1.856, 6.644, 12.483], [5.756, 1.068, 16.553], [9.17, 1.695, 11.409], [4.59, 9.84, 12.137], [1.202, 9.896, 6.067], [1.726, 8.403, 5.587], [6.315, 4.458, 10.444], [1.096, 9.805, 7.671], [4.09, 7.516, 8.75], [7.354, 10.024, 5.588], [6.527, 2.868, 14.302], [2.372, 3.233, 10.008], [0.856, 2.769, 9.872], [10.402, 6.494, 5.854], [3.792, 10.201, 23.726], [9.049, 10.196, 23.738], [4.939, 1.448, 24.16], [2.826, 10.118, 20.027], [1.374, 4.985, 20.523], [0.013, 3.196, 22.341], [9.14, 8.446, 20.363], [5.264, 6.7, 22.341], [4.935, 4.951, 24.155], [9.3, 2.053, 19.361], [3.788, 6.698, 23.725], [7.795, 3.196, 22.155], [4.222, 1.509, 17.86], [1.13, 1.448, 22.623], [6.664, 6.705, 18.597], [0.08, 8.426, 18.832], [4.022, 3.54, 18.169], [8.03, 6.67, 20.043], [0.016, 10.198, 22.343], [7.79, 6.7, 22.154], [1.335, 1.369, 20.372], [6.583, 4.97, 20.528], [1.444, 6.677, 18.589], [1.125, 8.447, 22.619], [5.394, 5.007, 18.811], [2.698, 3.29, 20.006], [10.017, 2.343, 16.563], [2.499, 1.453, 24.098], [0.498, 1.302, 18.454], [-0.308, 8.442, 24.153], [2.794, 6.68, 20.079], [4.934, 8.448, 24.156], [5.467, 5.477, 16.463], [6.851, 1.351, 20.462], [7.753, 1.448, 24.116], [5.287, 8.308, 18.739], [3.789, 3.198, 23.728], [1.551, 9.959, 18.494], [2.538, 6.695, 22.136], [6.628, 8.654, 20.342], [1.126, 4.946, 22.62], [2.544, 10.209, 22.138], [4.122, 6.642, 18.537], [5.27, 10.201, 22.346], [7.824, 3.147, 19.99], [1.46, 6.321, 15.199], [2.495, 4.949, 24.094], [9.047, 3.194, 23.738], [0.01, 6.695, 22.338], [9.403, 6.75, 18.6], [7.75, 8.449, 24.111], [6.38, 4.949, 22.637], [-0.308, 4.945, 24.155], [3.772, 1.539, 19.861], [2.542, 3.196, 22.137], [1.377, 8.424, 20.501], [2.496, 8.45, 24.088], [9.542, 1.05, 14.37], [8.019, 10.176, 20.02], [9.095, 4.81, 20.073], [9.044, 6.694, 23.737], [4.244, 10.037, 18.422], [7.749, 4.947, 24.111], [7.799, 10.206, 22.155], [0.157, 5.114, 18.834], [-0.304, 1.445, 24.158], [3.938, 8.402, 20.32], [6.384, 1.449, 22.64], [3.915, 4.888, 20.315], [5.269, 3.198, 22.347], [6.379, 8.449, 22.638], [6.851, 3.617, 18.3], [7.876, 4.319, 15.925], [2.711, 4.264, 15.97], [2.3, 8.775, 15.334], [0.05, 7.796, 16.57], [5.047, 8.029, 16.61], [6.615, 9.714, 15.233], [0.172, 10.465, 16.317], [6.942, 9.719, 17.83], [-0.087, 5.162, 16.736], [9.693, 1.015, 15.924], [2.543, 1.523, 17.009], [0.06, 6.451, 15.811], [4.237, 6.736, 14.702], [1.24, 3.35, 18.538], [8.682, 8.98, 13.968], [6.834, 10.526, 16.54], [3.687, 1.956, 11.819], [9.548, 10.216, 18.681], [8.176, 11.288, 16.364], [10.14, 7.298, 12.253], [5.293, 6.815, 15.73], [9.463, 6.33, 14.739]]}, "run_times": ["melt and quench of 2 cells with the learned potential PET-MAD, 64 runs (166 atoms): 2,567 to 7,205 s each on 4 vCPUs (AMD EPYC, Intel Xeon).", "r²SCAN relaxation, 128 runs (166 atoms): 124 to 1,775 s each on 16 vCPUs (AMD EPYC, Intel Xeon).", "HSE06 single point, 4 runs (166 atoms): 391 to 830 s each on 16 vCPUs (AMD EPYC)."]}